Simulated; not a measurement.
{"formula": "C12H12BrP", "space_group": "C2/m", "property": "spin–orbit splittings at the band edges", "method": {"name": "r²SCAN with spin–orbit coupling", "program": "dft", "known_error": "In our tests on 11 semiconductors with no atom heavier than tellurium, r²SCAN's split-off energies were typically 5% under the measured ones (in Carrier and Wei, arXiv:cond-mat/0403409), while its gaps are usually too narrow, and its spin splittings have had only one test against measurement (Sakano et al., arXiv:1205.3005)."}, "notes": ["The bands, and so the gap, were made self-consistent with spin–orbit coupling, with no atom moved.", "The crystal has an inversion, which with time reversal keeps every level twofold, so no band's spins are split.", "Coordinates of k are in the reciprocal axes of the conventional cell.", "The remaining notes are on the crystal's structure and ground state.", "In a crystal of molecules, the gap in r²SCAN+rVV10 was typically 35 to 45% narrower than by G₀W₀ in our tests."], "values": {"r²SCAN_gap_without_the_coupling_eV": 3.18, "r²SCAN_gap_with_the_coupling_eV": 3.11, "valence_top_at": "zone-boundary point k = (1, 0, −0.5)", "conduction_bottom_at": "Γ", "valence_spin_splitting_meV": 0, "valence_spin_splitting_coefficient_α_eV_Å": 0, "conduction_spin_splitting_meV": 0, "conduction_spin_splitting_coefficient_α_eV_Å": 0}, "structure": {"cell": {"a": 16.668, "b": 7.392, "c": 9.522, "beta": 105.47}, "sites": [["C", "4i", 0.0755, 0, 0.2674], ["C", "4i", 0.0766, 0, 0.6666], ["C", "4i", 0.2591, 0, 0.7875], ["C", "4i", 0.3913, 0, 0.036], ["C", "8j", 0.038, 0.1637, 0.2851], ["C", "8j", 0.0382, 0.1644, 0.6816], ["C", "8j", 0.1421, 0.3367, 0.0256], ["C", "8j", 0.2085, 0.3357, 0.15], ["H", "4i", 0.136, 0, 0.245], ["H", "4i", 0.4437, 0, 0.1322], ["H", "8j", 0.0693, 0.2903, 0.2771], ["H", "8j", 0.0673, 0.2909, 0.6639], ["H", "8j", 0.1159, 0.21, 0.9768], ["H", "8j", 0.1797, 0.1615, 0.5494], ["H", "8j", 0.2348, 0.2093, 0.2], ["P", "4i", 0.1752, 0, 0.6251], ["Br", "4i", 0.3228, 0, 0.4513]], "relaxed_in": "r²SCAN+rVV10", "starting_structure": "a measured one from the Crystallography Open Database"}, "ground_state": {"method": "r²SCAN+rVV10", "program": "dft", "energy_above_hull_meV_per_atom": 174, "magnetic_order": "none"}, "notes_on_the_results": {"notes": ["Without the coupling, the conduction edge at Γ has three levels within 296 meV. With it, the second pair of levels there lies 260 meV higher than the first, and the third 296 meV higher. The closest fit to one threefold level has a split-off energy of 1.4 meV. That doesn't count as a value, since unrelated levels can fit so small an energy by chance.", "Without the coupling, the valence edge isn't a threefold level that lies clear of the other bands, so it gets no split-off energy."]}, "run_times": {"this_property": ["r²SCAN single point, 2 runs (52 atoms): 6 s (3×3×3 k-mesh) and 10 s (72 k-points) on 16 vCPUs (AMD EPYC).", "r²SCAN single point with band energies, 2 runs (52 atoms, 3×3×3 k-mesh): 7 s (bands at 5 k-points) and 14 s (bands at 46 k-points) on 16 vCPUs (AMD EPYC).", "r²SCAN+SOC single point with band energies (52 atoms, 3×3×3 k-mesh, with a search for the band edges over many further k-points): 15 s on 16 vCPUs (AMD EPYC).", "Together these used 14 vCPU-minutes."]}}